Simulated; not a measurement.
{"formula": "NaW7O17(PO4)2", "space_group": "P1", "property": "relaxed structure and formation energy", "method": {"name": "r²SCAN+U (U = 3 eV on W)", "program": "dft", "known_error": "On oxides and halides with a U in our tests, it missed measured formation enthalpies by 0.03 eV per atom and volumes by 1% on average. Its competing phases and elements may have used any of our builds. Put on one zero, their energies agreed within 0.13 meV per atom in nine of ten, but about one magnetic run in fifty ended in another state."}, "notes": ["The values with spin–orbit coupling rest on a further run, with no atom moved and the spins started along c. All the others leave it out.", "The hull is built from a list of measured and predicted phases of these elements, in the same method. Most of those were relaxed by a learned potential and then loosely by DFT, which in a few left the potential's cell as it was.", "The energies of the metals with a U, and of O₂, F₂ and Cl₂, each have a shift that is fitted to measured formation enthalpies.", "The states at the Fermi level are averaged over about 0.1 eV.", "A label such as W1 counts that element's sites, in the structure's order.", "The formation energy is relative to bcc Na, W's fitted energy, black P (measured enthalpies usually start from red P or else from white P, which lies higher) and O₂'s fitted energy.", "Our list of phases has no other structure of this formula, so none was compared.", "The relaxed crystal is itself among the listed phases, one from the Materials Project.", "The formation energy isn't corrected for spin–orbit coupling.", "The magnetic orders were compared without spin–orbit coupling, which is strong on W, and can change which is lowest.", "r²SCAN+U can choose the wrong magnetic order, or give one to a crystal that really has none.", "A U can give moments to a compound with one d electron that really has none, as it does the metal SrVO₃, and VO₂, whose ions really pair."], "caution": "Some of these results are doubtful; see the notes after them.", "values": {"formation_energy_eV_per_atom": -2.276, "energy_above_hull_meV_per_atom": 0, "band_gap_eV": 0.0, "states_at_fermi_level_per_eV_per_atom": 0.08, "unenhanced_sommerfeld_coefficient_mJ_per_K2_per_mol_of_atoms": 0.18, "density_g_per_cm3": 6.23, "volume_Å3_per_atom": 13.5, "magnetic_order": "ferrimagnetic", "kind_of_order_is_decided_in_this_method": true, "net_moment_μB_per_formula_unit": 0.19, "band_gap_with_spin_orbit_eV": 0.0, "states_at_fermi_level_with_spin_orbit_per_eV_per_atom": 0.08, "dimensions_of_bonding": 3, "is_polar": true, "nearest_neighbours_Å": {"P–O": 1.52, "W–O": 1.78, "Na–O": 2.41}, "neighbours": {"Na": "8 O at 2.41 to 2.92 Å [1 more O at 3.19 Å]", "W1 and W4": "6 O (3 at 1.78 to 1.82 and 3 at 2.04 to 2.11 Å) [WO₆ octahedron, uneven bonds, angles 81 to 98°]", "W2, W3, W5, W6 and W7": "6 O at 1.80 to 2.10 Å [WO₆ octahedron, uneven bonds, angles 80 to 97°]", "P1 and P2": "4 O at 1.52 to 1.56 Å", "O1, O19 and O23": "1 P at 1.53 to 1.55 Å, 1 W at 2.04 to 2.11 Å (P–O–W 138 to 165°) and 1 Na at 2.59 to 2.84 Å", "O2, O4, O8, O9, O11, O12, O16, O17, O21, O22, O24 and O25": "2 W at 1.80 to 1.98 Å (159 to 179° apart)", "O3": "2 W at 1.81 and 2.03 Å (165° apart) and 1 Na at 2.79 Å", "O5, O6 and O18": "2 W (1 at 1.78 to 1.80 and 1 at 2.00 to 2.03 Å) (156 to 178° apart)", "O7, O13 and O14": "1 P at 1.52 to 1.53 Å and 1 W at 2.04 to 2.07 Å (P–O–W 149 to 168°)", "O10": "1 P at 1.56 Å, 1 W at 2.07 Å (P–O–W 137°) and 2 Na at 2.54 and 2.92 Å", "O15": "2 W at 1.82 and 2.04 Å (155° apart) and 1 Na at 2.67 Å", "O20": "1 P at 1.53 Å, 1 W at 2.10 Å (P–O–W 153°) and 1 Na at 2.41 Å"}, "shortest_distances_of_other_pairs_Å": {"Na–P": 3.2, "Na–W": 3.45, "W–W": 3.71}, "lowest_mixture_of_other_formulas": [{"formula": "NaW6O14(PO4)2", "space_group": "Pm", "share_of_atoms": 0.664, "formation_energy_eV_per_atom": -2.281, "structure_is_by_analogy": true}, {"formula": "NaW12O28(PO4)4", "space_group": "P1", "share_of_atoms": 0.218, "formation_energy_eV_per_atom": -2.278, "structure_is_from": "the Materials Project"}, {"formula": "NaW8O24", "space_group": "I-4", "share_of_atoms": 0.118, "formation_energy_eV_per_atom": -2.21, "structure_is_from": "the Materials Project"}], "energy_above_that_mixture_meV_per_atom": -4}, "structure": {"cell": {"a": 5.313, "b": 6.595, "c": 13.806, "alpha": 96.12, "beta": 100.71, "gamma": 90.18}, "sites": [["Na", "1a", -0.0491, -0.0521, -0.0305], ["W", "1a", 0.03, 0.5177, 0.16], ["W", "1a", 0.1378, 0.9074, 0.3856], ["W", "1a", 0.2452, 0.3046, 0.6044], ["W", "1a", 0.3542, 0.6916, 0.8322], ["W", "1a", 0.5882, 0.2101, 0.2723], ["W", "1a", 0.6913, 0.6066, 0.4952], ["W", "1a", 0.7957, 0.0033, 0.7188], ["P", "1a", 0.5063, 0.8096, 0.0808], ["P", "1a", 0.8769, 0.4043, 0.9133], ["O", "1a", 0.0706, 0.554, 0.8891], ["O", "1a", 0.0822, 0.7079, 0.2656], ["O", "1a", 0.1125, 0.871, 0.7883], ["O", "1a", 0.1922, 0.1057, 0.4963], ["O", "1a", 0.2676, 0.3423, 0.2068], ["O", "1a", 0.2983, 0.5091, 0.725], ["O", "1a", 0.3114, 0.6633, 0.1056], ["O", "1a", 0.3832, 0.7413, 0.4461], ["O", "1a", 0.3958, 0.0443, 0.3286], ["O", "1a", 0.4141, 0.8543, 0.9715], ["O", "1a", 0.4981, 0.1344, 0.6808], ["O", "1a", 0.5054, 0.4318, 0.5601], ["O", "1a", 0.5152, 0.0149, 0.1434], ["O", "1a", 0.6098, 0.4966, 0.8998], ["O", "1a", 0.6195, 0.832, 0.8026], ["O", "1a", 0.6337, 0.4103, 0.3754], ["O", "1a", 0.7491, 0.8033, 0.6168], ["O", "1a", 0.7648, 0.3876, 0.1929], ["O", "1a", 0.7783, 0.7255, 0.0879], ["O", "1a", 0.8708, 0.1962, 0.8523], ["O", "1a", 0.8771, 0.7819, 0.431], ["O", "1a", 0.8884, 0.0827, 0.3115], ["O", "1a", 0.959, 0.3587, 0.0221], ["O", "1a", 0.9996, 0.471, 0.5448], ["O", "1a", 0.9903, 0.1696, 0.6643]], "relaxed_in": "r²SCAN+U (U = 3 eV on W)", "before_relaxation": {"source": "a calculated one from the Alexandria database", "space_group": "P1", "cell": {"a": 5.383, "b": 6.747, "c": 14.035, "alpha": 95.92, "beta": 100.76, "gamma": 90.31}, "sites": [["Na", "1a", 0, 0, 0], ["W", "1a", 0.0374, 0.5268, 0.1585], ["W", "1a", 0.1367, 0.9215, 0.3838], ["W", "1a", 0.2482, 0.3081, 0.6082], ["W", "1a", 0.3544, 0.6911, 0.836], ["W", "1a", 0.5809, 0.2204, 0.2653], ["W", "1a", 0.6912, 0.6092, 0.4934], ["W", "1a", 0.7966, 0.0014, 0.7224], ["P", "1a", 0.5172, 0.8038, 0.0826], ["P", "1a", 0.8793, 0.403, 0.913], ["O", "1a", 0.0784, 0.5433, 0.8878], ["O", "1a", 0.094, 0.7072, 0.2669], ["O", "1a", 0.1113, 0.8745, 0.7947], ["O", "1a", 0.1877, 0.1049, 0.4944], ["O", "1a", 0.264, 0.3184, 0.2049], ["O", "1a", 0.2931, 0.5169, 0.7265], ["O", "1a", 0.3436, 0.6481, 0.1096], ["O", "1a", 0.3878, 0.7417, 0.4482], ["O", "1a", 0.4, 0.0373, 0.3291], ["O", "1a", 0.4117, 0.845, 0.9739], ["O", "1a", 0.5005, 0.1291, 0.6853], ["O", "1a", 0.5041, 0.4309, 0.5648], ["O", "1a", 0.5108, 0.0065, 0.1421], ["O", "1a", 0.6165, 0.4982, 0.8986], ["O", "1a", 0.6191, 0.8343, 0.8048], ["O", "1a", 0.6273, 0.4083, 0.3719], ["O", "1a", 0.7578, 0.8064, 0.6198], ["O", "1a", 0.7592, 0.3757, 0.1917], ["O", "1a", 0.7941, 0.7363, 0.0869], ["O", "1a", 0.8693, 0.1948, 0.8555], ["O", "1a", 0.8823, 0.7826, 0.4265], ["O", "1a", 0.8879, 0.0761, 0.3083], ["O", "1a", 0.9595, 0.3619, 0.0217], ["O", "1a", 0.9845, 0.4722, 0.5425], ["O", "1a", 0.9963, 0.1731, 0.6706]]}}, "notes_on_the_results": {"notes": ["DFT reaches this structure both by itself and after a learned potential has taken the relaxation's first steps. No distortion of lower symmetry was looked for, except any that an order of spins or orbitals brings, so the crystal may be unstable against one.", "The crystal's relaxation moved far from the starting structure.", "Through its 8 O, Na shares faces with 2 W, edges with 1 W and 2 P, and corners with 2 Na, 2 W and 2 P. Through its 6 O, each W shares a face with 0 to 1 Na, an edge with 0 to 1 Na, and corners with 0 to 2 Na, 3 to 6 W (W–O–W 155 to 179°) and 0 to 3 P. Through its 4 O, each P shares an edge with 1 Na, and corners with 1 Na and 4 W.", "In its magnetic order, a distortion shifts atoms by up to 0.01 Å, which is averaged out in the structure that is given.", "Occupations of the d shells' natural orbitals, out of 1 for each spin, with U = 3 eV on W: W1, majority 0.38 × 2, 0.37 × 2, 0.33 and minority 0.37 × 2, 0.34, 0.33, 0.32; W2, majority 0.45, 0.42, 0.41, 0.36 × 2 and minority 0.37, 0.36, 0.33, 0.31, 0.30; W3, majority 0.43, 0.41, 0.40, 0.36 × 2 and minority 0.37, 0.36, 0.35, 0.33, 0.31; W4, majority 0.39, 0.38, 0.37 × 2, 0.34 and minority 0.37 × 2, 0.34, 0.33, 0.31. Other sites are left out.", "The electrons with a U may settle in several states, and this is the lowest that a search found in this cell.", "Its Fermi level lies about 1.0 eV above a gap of about 1.8 eV, with 6 electrons between them for every 70 atoms.", "The crystal comes out as a metal with its U, which suits insulators: a U favours moments, and an order of charges or orbitals that would open a gap can be missed."]}, "run_times": {"relaxation_and_ground_state": ["The learned potential PET-MAD, first guess at the structure, which DFT may not use (35 atoms): 31 s on 4 vCPUs (Intel Xeon).", "r²SCAN+U single point, 46 runs: from 25 s (35 atoms, 48 k-points, light settings) to 17 min (70 atoms, 120 k-points, spin-polarised) on 16 vCPUs (Intel Xeon), summing to 1.7 h.", "r²SCAN+U search for the lowest filling of the orbitals, 4 runs (spin-polarised, light settings): from 82 s (70 atoms, 3 k-points) to 3.9 min (35 atoms, 9 k-points) on 16 vCPUs (Intel Xeon), summing to 10 min.", "r²SCAN+U relaxation, 8 runs: from 2.2 min (35 atoms, 96 k-points, 5 steps) to 13 min (70 atoms, 48 k-points, spin-polarised, 12 steps) on 16 vCPUs (Intel Xeon), summing to 63 min.", "r²SCAN+U relaxation (70 atoms, 120 k-points, spin-polarised, 7 steps): 24 min on 32 vCPUs (Intel Xeon).", "r²SCAN+U single point with band energies (70 atoms, 120 k-points, bands at 152 k-points, spin-polarised): 15 min on 16 vCPUs (Intel Xeon).", "r²SCAN+U single point with density of states (70 atoms, 24 k-points, 192-point k-mesh for the density of states, spin-polarised): 5.8 min on 16 vCPUs (AMD EPYC).", "r²SCAN+U+SOC single point with density of states (70 atoms, 24 k-points, 192-point k-mesh for the density of states): 39 min on 16 vCPUs (Intel Xeon).", "Together these used 75 vCPU-hours."]}}